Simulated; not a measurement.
{"formula": "ScPd2Zn", "space_group": "Fm-3m", "property": "relaxed structure and formation energy", "method": {"name": "r²SCAN", "program": "dft", "known_error": "On alloys and other crystals with few anions or none in our tests, it missed measured formation enthalpies by 0.05 eV per atom and volumes by 1.5% on average. Its competing phases and elements may have used any of our builds. Put on one zero, their energies agreed within 0.13 meV per atom in nine of ten, but about one magnetic run in fifty ended in another state."}, "notes": ["A learned potential took the relaxation's first steps, and DFT finished it. No distortion of lower symmetry was looked for, except any that an order of spins or orbitals brings, so the crystal may be unstable against one.", "The hull is built from a list of measured and predicted phases of these elements, in the same method. Most of those were relaxed by a learned potential and then loosely by DFT, which in a few left the potential's cell as it was.", "In our tests the cohesive energies of 22 transition metals missed by 0.4 eV per atom on average, and a compound carries its elements' errors in proportion.", "The states at the Fermi level are averaged over about 0.1 eV.", "The formation energy is relative to hcp Sc (ferromagnetic in r²SCAN, unlike the real metal; the moments lower that metal by about 40 meV per Sc atom), fcc Pd (ferromagnetic in r²SCAN, unlike the real metal; the moments lower that metal by about 10 meV per Pd atom) and hcp Zn.", "The relaxed crystal is itself among the listed phases, one from the Materials Project."], "structure": {"cell": {"a": 6.317}, "sites": [["Sc", "4a", 0, 0, 0], ["Pd", "8c", 0.25, 0.25, 0.25], ["Zn", "4b", 0.5, 0.5, 0.5]], "relaxed_in": "r²SCAN", "before_relaxation": {"source": "a calculated one from the Open Quantum Materials Database", "space_group": "Fm-3m", "cell": {"a": 6.376}, "sites": [["Sc", "4a", 0, 0, 0], ["Pd", "8c", 0.25, 0.25, 0.25], ["Zn", "4b", 0.5, 0.5, 0.5]]}}, "values": {"formation_energy_eV_per_atom": -0.796, "energy_above_hull_meV_per_atom": 14, "cohesive_energy_eV_per_atom": 4.22, "band_gap_eV": 0.0, "states_at_fermi_level_per_eV_per_atom": 0.56, "unenhanced_sommerfeld_coefficient_mJ_per_K2_per_mol_of_atoms": 1.33, "density_g_per_cm3": 8.52, "volume_Å3_per_atom": 15.75, "magnetic_order": "none", "dimensions_of_bonding": 3, "is_polar": false, "nearest_neighbours_Å": {"Pd–Zn": 2.74, "Sc–Pd": 2.74}, "neighbours": {"Sc": "8 Pd at 2.74 Å and 6 Zn at 3.16 Å", "Pd": "4 Zn at 2.74 Å, 4 Sc at 2.74 Å and 6 Pd at 3.16 Å", "Zn": "8 Pd at 2.74 Å and 6 Sc at 3.16 Å"}, "lowest_mixture_of_other_formulas": [{"formula": "Sc2Pd5Zn", "space_group": "Pbam", "share_of_atoms": 0.5, "formation_energy_eV_per_atom": -0.894, "structure_is_by_analogy": true}, {"formula": "ScPdZn", "space_group": "Cmcm", "share_of_atoms": 0.375, "formation_energy_eV_per_atom": -0.739, "structure_is_from": "the Materials Project"}, {"formula": "PdZn", "space_group": "P4/mmm", "share_of_atoms": 0.125, "formation_energy_eV_per_atom": -0.596, "structure_is_from": "the Materials Project"}], "energy_above_that_mixture_meV_per_atom": 3}, "notes_on_the_results": {"notes": ["The crystal lies 14 meV per atom above another structure of this formula, one from OQMD in space group I4/mmm. That structure has a formation energy of −0.810 eV per atom and 15.6 Å³ per atom, and is listed with 4 atoms in its primitive cell. On its own mesh of k-points, that structure's gap is zero in r²SCAN.", "No lower state came from starting with parallel or opposed spins."]}, "run_times": {"relaxation_and_ground_state": ["The learned potential PET-MAD, first guess at the structure, which DFT may not use (4 atoms): 15 s on 4 vCPUs (AMD EPYC).", "r²SCAN single point, 7 runs: from 4 s (4 atoms, 8×8×8 k-mesh, light settings) to 11 s (8 atoms, 256 k-points, spin-polarised, light settings) on 4 vCPUs, summing to 44 s.", "r²SCAN relaxation, 2 runs (4 atoms): 8 s (9×9×9 k-mesh, 4 steps) and 13 s (15×15×15 k-mesh, 5 steps) on 4 vCPUs (AMD EPYC).", "r²SCAN single point with band energies (4 atoms, 9×9×9 k-mesh, bands at 132 k-points): 8 s on 4 vCPUs (AMD EPYC).", "Together these used 5.9 vCPU-minutes."]}}